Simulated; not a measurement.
{"formula": "Sn3S4", "space_group": "C2/m", "property": "electronic permittivity and Born charges", "method": {"name": "HSE06 perturbation theory, with the ions held, on the structure from r²SCAN+rVV10", "program": "dft", "known_error": "In our tests of HSE06 on 19 crystals without moments, the electronic permittivity was typically 2% from the measured one, and at worst 35% too low."}, "notes": ["The structure's stability wasn't tested in HSE06.", "The values leave out spin–orbit coupling."], "caution": "Some of these results are doubtful; see the notes after them.", "structure": {"cell": {"a": 15.052, "b": 3.766, "c": 6.293, "beta": 108.37}, "sites": [["Sn", "2a", 0, 0, 0], ["Sn", "4i", 0.2588, 0, 0.2745], ["S", "4i", 0.1462, 0, 0.8425], ["S", "4i", 0.4189, 0, 0.7339]], "relaxed_in": "r²SCAN+rVV10", "starting_structure": "a calculated one from the Alexandria database"}, "values": {"electronic_permittivity": null, "refractive_index": null, "principal_refractive_indices": null, "birefringence": null, "reflectance_below_the_gap": null, "electronic_polarisability_Å3_per_formula_unit": null, "electronic_permittivity_tensor": null, "born_charges_e": null}, "ground_state": {"method": "r²SCAN+rVV10", "program": "dft", "energy_above_hull_meV_per_atom": 90, "magnetic_order": "none"}, "notes_on_the_results": {"notes": ["The numbers that follow are only as calculated, and are too unsure to count as results. The response to a field didn't converge with the k-points of our usual mesh, and no finer one was run.", "Electronic permittivity ε∞, with the ions held: 10.37 along b, and from 10.27 to 10.81 in the plane of a and c, with a mean of 10.48. Well below the gap and above the vibrations, the mean gives a refractive index of 3.238, and the birefringence is 0.084. Light that passes straight through the layers has indices of 3.220 and 3.243, which differ by 0.023.", "Born charges in e, as means over directions: Sn1 +5.00 (principal values +3.01, +5.21 and +6.79), Sn2 +3.55 (principal values +2.77, +3.62 and +4.27), S1 −3.15 (principal values −4.54, −2.55 and −2.36), S2 −2.90 (principal values −3.67, −3.55 and −1.50).", "Where the gap without exact exchange is narrow or closed, as it is here, HSE06's electronic permittivity can be far off.", "The remaining notes are on the crystal's structure and ground state.", "In r²SCAN+rVV10, a gap as narrow as this crystal's is often half the real one, or less."]}, "run_times": {"this_property": ["HSE06 single point (7 atoms, 48 k-points): 12 s on 16 vCPUs (AMD EPYC).", "HSE06 DFPT permittivity and Born charges with their ground state (7 atoms, 48 k-points): 13 min on 16 vCPUs (AMD EPYC).", "Together these used 3.5 vCPU-hours."]}}